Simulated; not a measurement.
{"formula": "Y2MgCoO6", "space_group": "P2_1/c", "property": "electric field gradients and quadrupole couplings", "method": {"name": "r²SCAN+U (U = 2.3 eV on Co)", "program": "dft", "known_error": "In our tests on 74 crystals, none a known magnet or with a U, 83 quadrupole couplings lay typically 10% from the measured ones, but small ones can be far off, and in four salts with nearly degenerate d orbitals Fe's Mössbauer splittings were mostly 1.6 to 3 times too large."}, "notes": ["The gradients are for atoms at rest. Vzz is the tensor's principal value of largest size. A coupling is the size of eQVzz/h, for the isotope's tabulated quadrupole moment Q (Stone, IAEA, INDC(NDS)-0833, 2021). A site's number counts its element's sites in the structure's order.", "The gradients are those of the magnetic state, whose order, uneven filling of the orbitals or slight distortion can give a site a gradient or an asymmetry that the structure's symmetry forbids. Where it makes a site's atoms differ, the largest is given. An NQR line leaves out the hyperfine field of that order, which would split it.", "The remaining notes are on the crystal's structure and ground state.", "In our tests on oxides, the gap in r²SCAN with a U missed measured ones by 0.5 eV on average, and was about as often too wide as too narrow.", "r²SCAN+U can choose the wrong magnetic order, or give one to a crystal that really has none."], "caution": "The crystal's structure or ground state is in some doubt; see the notes after the results.", "structure": {"cell": {"a": 5.219, "b": 5.494, "c": 9.104, "beta": 124.88}, "sites": [["Y", "4e", 0.2659, 0.0667, 0.7488], ["Mg", "2a", 0, 0, 0], ["Co", "2d", 0.5, 0, 0.5], ["O", "4e", 0.1617, 0.0318, 0.2608], ["O", "4e", 0.2563, 0.6892, 0.0491], ["O", "4e", 0.3693, 0.2108, 0.054]], "relaxed_in": "r²SCAN+U (U = 2.3 eV on Co)", "starting_structure": "a calculated one from the Alexandria database"}, "values": {"sites": {"Y": {"Vzz_1e21_V_per_m2": -6.89, "asymmetry": 0.16}, "Mg": {"Vzz_1e21_V_per_m2": -0.41, "asymmetry": 0.8, "isotope": "25Mg", "quadrupole_coupling_size_MHz": 1.96, "highest_NQR_line_MHz": 0.537}, "Co": {"Vzz_1e21_V_per_m2": 14.5, "asymmetry": 0.23, "Vzz_axis": "at 54° to its shortest bond (to O)", "isotope": "59Co", "quadrupole_coupling_size_MHz": 147, "highest_NQR_line_MHz": 31.4}, "O1": {"Vzz_1e21_V_per_m2": 8.54, "asymmetry": 0.24, "isotope": "17O", "quadrupole_coupling_size_MHz": 5.29, "highest_NQR_line_MHz": 1.57}, "O2": {"Vzz_1e21_V_per_m2": 8.39, "asymmetry": 0.45, "isotope": "17O", "quadrupole_coupling_size_MHz": 5.19, "highest_NQR_line_MHz": 1.5}, "O3": {"Vzz_1e21_V_per_m2": 8.86, "asymmetry": 0.45, "isotope": "17O", "quadrupole_coupling_size_MHz": 5.48, "highest_NQR_line_MHz": 1.59}}}, "ground_state": {"method": "r²SCAN+U", "program": "dft", "energy_above_hull_meV_per_atom": 16, "magnetic_order": "antiferromagnetic"}, "notes_on_the_results": {"notes": ["By Löwdin's projections, Co's d orbitals hold 7.06 electrons, and dxy + dx²−y² − (dxz + dyz)/2 − dz² is +0.48, with z along the axis of Vzz. These counts move charge from anions to cations, so they compare only between sites with like neighbours, and to about 0.03 electron. A positive imbalance makes Vzz more positive, but uneven p orbitals, which aren't counted, often outweigh it.", "The remaining notes are on the crystal's structure and ground state.", "The electrons with a U may settle in several states, and this is the lowest that a search found in this cell."]}, "run_times": {"this_property": ["r²SCAN+U single point with electric field gradients (40 atoms, 96 k-points, spin-polarised): 53 s on 16 vCPUs (AMD EPYC).", "r²SCAN+U single point (40 atoms, 96 k-points, spin-polarised): 87 s on 16 vCPUs (AMD EPYC).", "Together these used 37 vCPU-minutes."]}}